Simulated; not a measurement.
{"material": "P6₃/mmc NiSb(0001) on P4₂/mnm Ti₂N(110)", "family": "joints between two conductors", "design": {"substrate": "Ti2N", "film": "NiSb", "fit": 1}, "method": "One abrupt interface between two stoichiometric slabs in vacuum, at 0 K, with the film strained to the substrate. Indices are on the axes of each space group's standard setting. Each crystal was relaxed beforehand in r²SCAN+rVV10 in VASP. The learned potential PET-MAD ranked its faces and endings, and with D3 chose the arrangement, and but for magnetic metals and some other magnets set the film's thinning and inner displacements and each slab's far face, which DFT holds as they are. r²SCAN+rVV10 in our DFT code (PAW, 480 eV, dipole correction) relaxed up to 6 Å on each side of the interface, and the same atoms of each slab alone, for up to three pairs of endings. The values are those of the pair with the highest work of separation less the cost of its two cuts, which is the potential's less what the bare slabs gain in DFT. That pair's bare film is then compared, by its shape, with a table, made once beforehand, of the substrates that this library's calculations relaxed for the same cut of its face. Here the most like of them lies clearly above the lowest in a cell that tiles this one, of those with no more paired anions. So the film is also started from that lowest slab, strained to fit, and relaxed and run in the same way as the search's. It ends 0.91 J/m² lower, so the work of separation, the film's bare levels and the contact potential are that film's.", "check_against_measurements": {"summary": "The works were compared with published values for 30 pairs. The 6 pairs of solid elements, whose values rest on estimated surface energies, were 0.27 J/m² off (root mean square), but the 24 of a metal on a carbide, nitride or boride, mostly measured as liquid drops and then raised by 28% (the median by which the solid metals' calculated surface energies exceed their liquids' measured surface tensions), were 1.3 J/m² too high on average, and their differences hardly beat predicting none (1.15 against 1.26 J/m²). The work functions of 41 faces, nearly all of elements, were 0.31 eV off, and 0.11 eV too low on average. Works between other compounds, and the distance, are unchecked. About a fifth of the library was added after this comparison: most of its magnets, ordered alloys and semimetals, every crystal of over 24 atoms, and those with Pr, Nd or a noble gas.", "properties": {"work of separation": {"bar": "missed, with an error in a change of 1.18 J/m², against a bar of 0.45 and 1.44 for predicting no change", "least_change_taken_as_resolved": "1.45 J/m²"}, "contact potential": {"bar": "missed, with an error in a change of 0.41 eV, against a bar of 0.30 and 0.82 for predicting no change", "least_change_taken_as_resolved": "0.45 eV"}}}, "warnings": ["Nothing tests how far the two crystals would react in time, or whether this interface could be grown. Other faces, endings or oxygen contents can give very different values."], "caution": "Some of these results are doubtful; see the notes after them.", "substrate": {"formula": "Ti2N", "space_group": "P4_2/mnm", "lattice_lengths_A": [4.933, 4.933, 3.024], "face": "(110)", "cells_in_the_ending": 1, "outer_planes_before_relaxing": "Ti, Ti at 0.7 Å, Ti₂N₂ at 2.1 Å", "on_the_relaxed_bare_face": "each element's outermost atom lies at a depth of 0.0 Å for Ti and 1.8 Å for N", "bare_work_function_eV": 3.39}, "film": {"formula": "NiSb", "space_group": "P6_3/mmc", "lattice_lengths_A": [3.915, 3.915, 5.102], "face": "(0001)", "cells_in_the_ending": 1, "outer_planes_before_relaxing": "Ni, Sb at 1.3 Å, Ni at 2.6 Å", "on_the_relaxed_bare_face": "each element's outermost atom lies at a depth of 0.0 Å for Sb and 1.0 Å for Ni", "note": "The lattice lengths are the unstrained crystal's, and the bare levels the strained film's.", "bare_work_function_eV": 4.42}, "fit": "6 cells of NiSb(0001) on 4 of Ti₂N(110), with [1-100] along [1-10], in 84.4 Å² and 156 atoms; the film is strained by +3.0% and +2.9% in the plane and −2.4% along its normal", "values": {"work_of_separation_J_per_m2": 3.81, "shortest_distance_across_A": 2.31, "contact_potential_eV": 1.03}, "standard_errors": {}, "definitions": {"work_of_separation_J_per_m2": "The energy to part the interface into two relaxed slabs, with the film still strained.", "shortest_distance_across_A": "The shortest distance between an atom of the substrate and one of the film.", "contact_potential_eV": "The film's work function less the substrate's, on the bare faces that join."}, "search": ["the learned potential PET-MAD, with D3's dispersion, relaxed 48 placings of 6 pairs of endings, and has a work of separation of 5.02 J/m² for this one, against its own bare slabs", "Ti₂N ends, before relaxing and in one cell of its face, in Ti, Ti at 0.7 Å, Ti₂N₂ at 2.1 Å", "NiSb ends, before relaxing and in one cell of its face, in Ni, Sb at 1.3 Å, Ni at 2.6 Å"], "other_endings": ["with Ti₂N ending in Ti, Ti₂N₂ at 1.4 Å, Ti at 2.8 Å, the search's own cells rank 0.96 J/m² behind in the same DFT, and that pair was taken no further", "with NiSb ending in Sb, Ni at 1.3 Å, Sb at 2.6 Å, the search's own cells rank 1.64 J/m² behind in the same DFT, and that pair was taken no further"], "bonding": "shortest distance across 2.31 Å (Ni–Ti, the film's atom first); contacts within 1.17 times their covalent radii and 0.7 Å of both atoms' shortest: Ni–Ti 33.2 per nm² at 2.31–3.10 Å, Sb–Ti 9.5 per nm² at 2.65–3.01 Å", "structure": {"cell_A": [[0.0, 6.977, 0.0], [-12.094, 0.0, 0.0], [0.0, 0.0, 38.4]], "symbols": "Ti Ti N N Ti Ti Ti Ti N N Ti Ti Ti Ti N N Ti Ti Ti Ti N N Ti Ti Ti Ti N N Ti Ti Ti Ti N N Ti Ti Ti Ti N N Ti Ti Ti Ti N N Ti Ti Ti Ti N N Ti Ti Ti Ti N N Ti Ti Ti Ti N N Ti Ti Ti Ti N N Ti Ti Ti Ti N N Ti Ti Ti Ti N N Ti Ti Ti Ti N N Ti Ti Ti Ti N N Ti Ti Sb Ni Sb Ni Sb Ni Sb Ni Sb Ni Sb Ni Sb Ni Sb Ni Sb Ni Sb Ni Sb Ni Sb Ni Sb Ni Sb Ni Sb Ni Sb Ni Sb Ni Sb Ni Sb Ni Sb Ni Sb Ni Sb Ni Sb Ni Sb Ni Sb Ni Sb Ni Sb Ni Sb Ni Sb Ni Sb Ni", "substrate_atoms": 96, "positions_from_the_learned_potential_A": [[-7.56, 5.56, 7.18], [-7.56, 1.41, 7.18], [-9.07, 6.97, 6.96], [-7.56, 3.48, 7.16], [-9.07, 3.49, 8.43], [-9.07, 6.97, 9.12], [-7.56, 2.07, 10.53], [-7.56, 4.9, 10.54], [-9.07, 3.49, 10.51], [-7.56, 6.97, 10.54], [-9.07, 0.0, 11.93], [-9.07, 3.49, 12.58], [-7.56, 5.56, 14.0], [-7.56, 1.42, 14.0], [-9.07, 0.0, 14.0], [-7.56, 3.49, 14.0], [-9.07, 3.49, 15.36], [-9.08, 6.97, 16.07], [-7.51, 2.08, 17.44], [-7.61, 4.92, 17.41], [-9.08, 3.47, 17.35], [-7.57, 0.0, 17.5], [-9.05, 0.16, 18.94], [-9.1, 3.21, 19.31], [-4.54, 5.56, 7.18], [-4.54, 1.41, 7.18], [-6.05, 6.97, 6.96], [-4.54, 3.48, 7.16], [-6.05, 3.49, 8.43], [-6.05, 6.97, 9.12], [-4.54, 2.07, 10.53], [-4.54, 4.9, 10.54], [-6.05, 3.49, 10.51], [-4.54, 6.97, 10.54], [-6.05, 0.0, 11.93], [-6.05, 3.49, 12.58], [-4.54, 5.56, 14.0], [-4.54, 1.42, 14.0], [-6.05, 0.0, 14.0], [-4.54, 3.49, 14.0], [-6.04, 3.49, 15.42], [-6.04, 0.03, 16.07], [-4.53, 2.11, 17.56], [-4.54, 4.93, 17.44], [-6.04, 3.53, 17.51], [-4.54, 0.04, 17.54], [-6.07, 6.84, 18.87], [-6.3, 3.88, 19.53], [-1.51, 5.56, 7.18], [-1.51, 1.41, 7.18], [-3.03, 6.97, 6.96], [-1.51, 3.48, 7.16], [-3.02, 3.49, 8.43], [-3.02, 6.97, 9.12], [-1.51, 2.07, 10.53], [-1.51, 4.9, 10.54], [-3.02, 3.49, 10.51], [-1.51, 6.97, 10.54], [-3.02, 0.0, 11.93], [-3.02, 3.49, 12.58], [-1.51, 5.56, 14.0], [-1.51, 1.42, 14.0], [-3.02, 0.0, 14.0], [-1.51, 3.49, 14.0], [-3.04, 3.49, 15.42], [-3.04, 0.03, 16.07], [-1.56, 2.08, 17.44], [-1.46, 4.92, 17.41], [-3.03, 3.53, 17.51], [-1.51, 0.0, 17.5], [-3.0, 6.84, 18.87], [-2.77, 3.88, 19.53], [-10.58, 5.56, 7.18], [-10.58, 1.41, 7.18], [-0.0, 6.97, 6.96], [-10.58, 3.48, 7.16], [-0.0, 3.49, 8.43], [-0.0, 6.97, 9.12], [-10.58, 2.07, 10.53], [-10.58, 4.9, 10.54], [-0.0, 3.49, 10.51], [-10.58, 6.97, 10.54], [0.0, 0.0, 11.93], [0.0, 3.49, 12.58], [-10.58, 5.56, 14.0], [-10.58, 1.42, 14.0], [0.0, 0.0, 14.0], [-10.58, 3.49, 14.0], [-0.01, 3.49, 15.36], [-12.09, 6.97, 16.07], [-10.58, 2.04, 17.35], [-10.58, 4.9, 17.46], [-12.09, 3.48, 17.35], [-10.58, 6.95, 17.57], [-0.02, 0.16, 18.94], [-12.06, 3.22, 19.31], [-2.53, 6.3, 31.44], [-0.51, 5.14, 30.3], [-0.51, 0.49, 29.13], [-0.51, 5.14, 27.8], [-2.53, 6.3, 26.58], [-0.51, 5.14, 25.34], [-0.51, 0.47, 24.12], [-0.5, 5.18, 22.82], [-2.55, 6.34, 21.62], [-0.71, 5.23, 20.28], [-6.56, 6.3, 31.44], [-4.54, 5.14, 30.3], [-4.54, 0.49, 29.13], [-4.54, 5.14, 27.8], [-6.56, 6.3, 26.58], [-4.54, 5.14, 25.34], [-4.54, 0.48, 24.13], [-4.54, 5.08, 22.84], [-6.53, 6.34, 21.61], [-4.54, 5.23, 20.39], [-4.54, 2.81, 31.44], [-2.52, 1.65, 30.3], [-2.52, 3.98, 29.13], [-2.53, 1.65, 27.8], [-4.54, 2.82, 26.58], [-2.53, 1.65, 25.34], [-2.55, 3.98, 24.11], [-2.6, 1.65, 22.85], [-4.54, 2.62, 21.36], [-2.2, 1.67, 20.27], [-10.59, 6.3, 31.44], [-8.57, 5.14, 30.3], [-8.57, 0.49, 29.13], [-8.57, 5.14, 27.8], [-10.59, 6.3, 26.58], [-8.57, 5.14, 25.34], [-8.58, 0.47, 24.12], [-8.58, 5.18, 22.82], [-10.59, 6.21, 21.34], [-8.38, 5.23, 20.27], [-8.57, 2.81, 31.44], [-6.56, 1.65, 30.3], [-6.55, 3.98, 29.13], [-6.56, 1.65, 27.8], [-8.57, 2.82, 26.58], [-6.56, 1.65, 25.34], [-6.53, 3.98, 24.11], [-6.48, 1.65, 22.85], [-8.54, 2.8, 21.87], [-6.88, 1.67, 20.27], [-0.51, 2.81, 31.44], [-10.59, 1.65, 30.3], [-10.59, 3.98, 29.13], [-10.59, 1.65, 27.8], [-0.51, 2.82, 26.58], [-10.59, 1.65, 25.34], [-10.59, 4.01, 24.13], [-10.59, 1.6, 22.91], [-0.54, 2.8, 21.87], [-10.58, 1.67, 20.47]], "relaxed_positions_A": [[-7.56, 5.56, 7.18], [-7.56, 1.41, 7.18], [-9.07, 6.97, 6.96], [-7.56, 3.48, 7.16], [-9.07, 3.49, 8.43], [-9.07, 6.97, 9.12], [-7.56, 2.07, 10.53], [-7.56, 4.9, 10.54], [-9.07, 3.49, 10.51], [-7.56, 6.97, 10.54], [-9.07, 0.0, 11.93], [-9.07, 3.49, 12.58], [-7.56, 5.56, 14.0], [-7.56, 1.42, 14.0], [-9.07, 0.0, 14.0], [-7.56, 3.49, 14.0], [-9.07, 3.49, 15.39], [-9.08, 6.97, 16.07], [-7.52, 2.07, 17.46], [-7.58, 4.92, 17.42], [-9.07, 3.48, 17.38], [-7.56, 0.01, 17.51], [-9.04, 0.15, 18.95], [-9.11, 3.24, 19.34], [-4.54, 5.56, 7.18], [-4.54, 1.41, 7.18], [-6.05, 6.97, 6.96], [-4.54, 3.48, 7.16], [-6.05, 3.49, 8.43], [-6.05, 6.97, 9.12], [-4.54, 2.07, 10.53], [-4.54, 4.9, 10.54], [-6.05, 3.49, 10.51], [-4.54, 6.97, 10.54], [-6.05, 0.0, 11.93], [-6.05, 3.49, 12.58], [-4.54, 5.56, 14.0], [-4.54, 1.42, 14.0], [-6.05, 0.0, 14.0], [-4.54, 3.49, 14.0], [-6.04, 3.48, 15.44], [-6.03, 0.03, 16.07], [-4.54, 2.12, 17.59], [-4.54, 4.93, 17.45], [-6.04, 3.52, 17.52], [-4.54, 0.05, 17.56], [-6.08, 6.83, 18.9], [-6.3, 3.85, 19.54], [-1.51, 5.56, 7.18], [-1.51, 1.41, 7.18], [-3.03, 6.97, 6.96], [-1.51, 3.48, 7.16], [-3.02, 3.49, 8.43], [-3.02, 6.97, 9.12], [-1.51, 2.07, 10.53], [-1.51, 4.9, 10.54], [-3.02, 3.49, 10.51], [-1.51, 6.97, 10.54], [-3.02, 0.0, 11.93], [-3.02, 3.49, 12.58], [-1.51, 5.56, 14.0], [-1.51, 1.42, 14.0], [-3.02, 0.0, 14.0], [-1.51, 3.49, 14.0], [-3.03, 3.48, 15.44], [-3.04, 0.03, 16.07], [-1.55, 2.07, 17.46], [-1.49, 4.92, 17.42], [-3.03, 3.52, 17.52], [-1.51, 0.01, 17.51], [-3.0, 6.83, 18.9], [-2.78, 3.85, 19.54], [-10.58, 5.56, 7.18], [-10.58, 1.41, 7.18], [-0.0, 6.97, 6.96], [-10.58, 3.48, 7.16], [0.0, 3.49, 8.43], [-0.0, 6.97, 9.12], [-10.58, 2.07, 10.53], [-10.58, 4.9, 10.54], [-0.0, 3.49, 10.51], [-10.58, 6.97, 10.54], [0.0, 0.0, 11.93], [0.0, 3.49, 12.58], [-10.58, 5.56, 14.0], [-10.58, 1.42, 14.0], [0.0, 0.0, 14.0], [-10.58, 3.49, 14.0], [-0.01, 3.49, 15.39], [-12.09, 6.97, 16.07], [-10.58, 2.03, 17.39], [-10.58, 4.9, 17.49], [-12.09, 3.48, 17.38], [-10.58, 6.94, 17.58], [-0.03, 0.15, 18.95], [-12.06, 3.24, 19.34], [-2.52, 6.28, 31.47], [-0.5, 5.11, 30.33], [-0.5, 0.47, 29.17], [-0.51, 5.12, 27.83], [-2.52, 6.28, 26.62], [-0.51, 5.12, 25.37], [-0.51, 0.45, 24.14], [-0.47, 5.15, 22.84], [-2.52, 6.32, 21.63], [-0.67, 5.23, 20.29], [-6.55, 6.28, 31.47], [-4.54, 5.11, 30.33], [-4.53, 0.47, 29.17], [-4.54, 5.12, 27.83], [-6.55, 6.28, 26.62], [-4.54, 5.12, 25.37], [-4.54, 0.46, 24.16], [-4.54, 5.14, 22.85], [-6.55, 6.32, 21.63], [-4.54, 5.2, 20.4], [-4.54, 2.79, 31.47], [-2.52, 1.63, 30.33], [-2.52, 3.96, 29.17], [-2.52, 1.63, 27.83], [-4.54, 2.79, 26.62], [-2.52, 1.63, 25.37], [-2.54, 3.97, 24.12], [-2.62, 1.63, 22.87], [-4.54, 2.54, 21.33], [-2.25, 1.66, 20.31], [-10.58, 6.28, 31.47], [-8.57, 5.11, 30.33], [-8.57, 0.47, 29.17], [-8.57, 5.12, 27.83], [-10.59, 6.28, 26.62], [-8.57, 5.12, 25.37], [-8.57, 0.45, 24.14], [-8.6, 5.15, 22.84], [-10.58, 6.2, 21.36], [-8.4, 5.23, 20.29], [-8.57, 2.79, 31.47], [-6.55, 1.63, 30.33], [-6.55, 3.96, 29.17], [-6.55, 1.63, 27.83], [-8.57, 2.79, 26.62], [-6.55, 1.63, 25.37], [-6.53, 3.97, 24.12], [-6.46, 1.63, 22.87], [-8.54, 2.76, 21.88], [-6.82, 1.66, 20.31], [-0.51, 2.79, 31.47], [-10.58, 1.63, 30.33], [-10.58, 3.96, 29.17], [-10.59, 1.63, 27.83], [-0.51, 2.79, 26.62], [-10.59, 1.63, 25.37], [-10.59, 3.98, 24.16], [-10.59, 1.54, 22.91], [-0.53, 2.76, 21.88], [-10.58, 1.65, 20.46]], "largest_force_eV_per_A": 0.036}, "notes_on_the_results": {"warnings": ["Alone, the slab of NiSb has rearranged, moving an atom of Ni by 2.8 Å. Its bare levels are that slab's, and the work is measured against it.", "The joined cell is the search's own, and wasn't started again from the lower bare film, so it may not be the lowest. A lower one would have a higher work, and could have another line-up and dipole.", "The comparison with measurements had each search's own bare slabs and joined cell, so it doesn't test a work that is found this way."]}, "run_times": ["structure search with the learned potential PET-MAD and D3 (156 atoms): 341 s on 16 vCPUs (AMD EPYC).", "r²SCAN+rVV10 relaxation of a slab in our DFT code, 7 runs (60 to 156 atoms): 98 to 1,031 s each on 16 vCPUs (Intel Xeon).", "r²SCAN+rVV10 single point of a slab in our DFT code, 3 runs (156 atoms): 219 to 640 s each on 60 vCPUs (AMD EPYC, Intel Xeon).", "r²SCAN+rVV10 single point of a slab in our DFT code, 4 runs (60 to 96 atoms): 228 to 347 s each on 16 vCPUs (Intel Xeon).", "r²SCAN+rVV10 relaxation of the film that starts from the table's slab in our DFT code (60 atoms): 231 s on 16 vCPUs (Intel Xeon).", "r²SCAN+rVV10 single point of the film that starts from the table's slab in our DFT code (60 atoms): 83 s on 16 vCPUs (Intel Xeon)."]}